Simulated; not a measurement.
{"formula": "VRuRh", "space_group": "P6_3/mmc", "property": "plasma frequency and Fermi velocity", "method": {"name": "r²SCAN", "program": "The DFT code and BoltzTraP2 26.3.1", "known_error": "In our tests on 28 metals, its plasma frequencies missed the measured ones by 13% in the median and were mostly too high, most of all in the magnets Fe and FeSn, at 1.7 and 2.6 times the measured."}, "notes": ["The sums over the Fermi surface are at 300 K, without spin–orbit coupling. The plasma frequency is Drude's, unscreened. All electrons are taken to have one mean free path λ, which isn't calculated. Correlations that make electrons heavier are left out."], "caution": "Some of these results are doubtful; see the notes after them.", "values": {"plasma_frequency_eV": 4.03, "rms_fermi_velocity_1e5_m_per_s": 3.63, "resistivity_times_mean_free_path_1e-16_ohm_m2": 13.8, "lowest_plasma_frequency_eV": 3.67, "highest_plasma_frequency_eV": 4.66, "resistivity_times_mean_free_path_along_best_axis_1e-16_ohm_m2": 11.2, "resistivity_times_mean_free_path_along_worst_axis_1e-16_ohm_m2": 15.7}, "structure": {"cell": {"a": 4.197, "c": 5.294}, "sites": [["V", "2c", "1/3", "2/3", 0.25], ["Ru", "2a", 0, 0, 0], ["Rh", "2d", "1/3", "2/3", 0.75]], "relaxed_in": "r²SCAN", "starting_structure": "a calculated one from the Alexandria database"}, "ground_state": {"method": "r²SCAN", "program": "dft", "energy_above_hull_meV_per_atom": 37, "magnetic_order": "none"}, "notes_on_the_results": {"notes": ["The plasma frequency is 3.67 eV in the ab plane and 4.66 along c, with a root mean square of 4.03. On their own k-mesh, these sums have 0.64 states per eV and atom at the Fermi level.", "The resistivity times λ is 15.7 × 10⁻¹⁶ Ω m² in the ab plane and 11.2 along c, with a harmonic mean of 13.8.", "A check of the slopes at some points suggests that the interpolation makes the plasma frequency about 4% too low."]}, "run_times": {"this_property": ["r²SCAN single point with band energies, 7 runs (6 atoms, 800 k-points): from 13 s (bands at 210 k-points) to 43 s (bands at 320 k-points) on 4 vCPUs (Intel Xeon), summing to 3.0 min.", "r²SCAN single point with band energies, 10 runs (6 atoms, 800 k-points): from 7 s to 24 s (both of those: bands at 1,573 k-points) on 16 vCPUs, summing to 2.2 min.", "BoltzTraP2, band interpolation and Boltzmann transport, 4 runs (6 atoms, 5 bands): from 7 s (80 irreducible k-points) to 26 s (1,248 irreducible k-points) on 4 vCPUs (AMD EPYC), summing to 49 s.", "BoltzTraP2, band interpolation and Boltzmann transport, 2 runs (6 atoms, 5 bands): 73 s (3,312 irreducible k-points) and 11 min (9,438 irreducible k-points) on 32 vCPUs (AMD EPYC).", "Together these used 7.5 vCPU-hours."]}}